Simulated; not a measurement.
{"formula": "K2CrU2Se6", "space_group": "C2/m", "property": "orbital make-up of the electronic states", "method": {"name": "r²SCAN+rVV10, with Löwdin's projections of the states", "program": "our DFT code", "known_error": "In our tests on 61 crystals, our DFT code and VASP agreed within 0.05 eV on a centre and 1 point on a share nine times in ten, but another choice of orbitals often changes a share by 10 to 60% of itself, and typically moves a centre by 0.1 eV, or by 0.3 for an early metal's d and 0.7 for a metal's p."}, "notes": ["Our DFT code projects the states on free atoms' orbitals, made orthogonal by Löwdin's method, and our own script averages over energy, so counts and shares are approximate.", "The remaining notes are on the crystal's structure and ground state.", "A partly filled 5f shell has several states in r²SCAN, and a calculation can end in one that is up to 0.1 eV per atom above the lowest, with another gap and another ranking of the magnetic orders.", "The ground state's moments on uranium are the spins alone, without the orbital moments that spin–orbit coupling brings. The real moments on uranium, and their order, may be quite different, or they may vanish.", "r²SCAN puts the filled 5f levels of uranium too high and the empty ones too low, so the real gap may be much wider than r²SCAN's.", "The ground state's two gaps alone don't show whether spin–orbit coupling has inverted the bands.", "r²SCAN+rVV10 can choose the wrong magnetic order, or give one to a crystal that really has none."], "caution": "The crystal's structure or ground state is in some doubt; see the notes after the results.", "values": {"filled_shells": null, "shares_of_the_band_edges_percent": null}, "structure": {"cell": {"a": 7.112, "b": 12.001, "c": 8.052, "beta": 107.58}, "sites": [["K", "4g", 0, 0.1726, 0], ["Cr", "2c", 0, 0, 0.5], ["U", "4h", 0, 0.3328, 0.5], ["Se", "4i", 0.2383, 0, 0.3039], ["Se", "8j", 0.2237, 0.1541, 0.7]], "relaxed_in": "r²SCAN+rVV10", "starting_structure": "a calculated one from the Alexandria database"}, "ground_state": {"method": "r²SCAN+rVV10", "program": "our DFT code", "energy_above_hull_meV_per_atom": 59, "magnetic_order": "ferromagnetic", "kind_of_order_is_decided_in_this_method": false}, "notes_on_the_results": {"notes": ["A run for this analysis departs from the ground state's: the gap between the same k-points is 0.20 eV in place of 0.06. So one of the two isn't converged, or they are in different states. For that reason its figures, which follow, don't count as the crystal's values. Filled states per atom, of the shells that this analysis covers, with their centre, and in brackets their mean energies around the 10% and the 90% mark: K 3p, 6.0 electrons at −14.59 eV (−14.69 to −14.39); Cr 3d, 4.6 electrons at −2.73 eV (−4.18 to −1.71); U 6d, 2.2 electrons at −4.59 eV (−13.03 to −2.05); U 5f, 2.8 electrons at −0.72 eV (−2.44 to −0.11); Se 4p, 4.6 electrons at −2.97 eV (−4.32 to −1.85). Energies are from the valence-band top, and states are counted down to −12 eV, or −17 for K 3p, Cr 3d, U 6d and Se 4p. A shell may have gaps between its marks, and a little weight in a distant band can pull either one far out. The d shell of U is wide enough to take in part of its neighbours' states, so its count can be too high. The highest energy at which K 3p holds most of the states is −14.46 eV, and the next band begins 0.55 eV above that. In reality the 5f states of U are much changed by spin–orbit coupling and by correlation, which are left out, so their figures are only a rough guide.", "A run for this analysis departs from the ground state's: the gap between the same k-points is 0.20 eV in place of 0.06. So one of the two isn't converged, or they are in different states. For that reason its figures, which follow, don't count as the crystal's values. States within 0.3 eV of the valence-band top: 82% U 5f, 6% U 6d, 6% Se 4p and 4% Cr 3d. The highest filled state itself is 59% U 5f, 20% Cr 3d, 11% Se 4p, 7% U 6d and 3% in other orbitals. The d shell of U is wide enough to take in part of its neighbours' states, so its share can be too high. States within 0.3 eV of the conduction-band bottom: 42% U 5f, 25% Cr 3d, 21% Se 4p, 7% U 6d and 4% in other orbitals. The lowest empty state itself is 63% U 5f, 15% Cr 3d, 10% Se 4p, 7% U 6d and 5% in other orbitals. The analysis covers only Cr 3d, U 6d, U 5f and Se 4p, so any other shell, such as the s of K, Cr and U, counts among the other orbitals, however large its part. The other spin's edge lies 1.54 eV below the top and 1.05 eV above the bottom. The top and the bottom have the same spin. In reality the 5f states of U are much changed by spin–orbit coupling and by correlation, which are left out, so their figures are only a rough guide.", "The remaining notes are on the crystal's structure and ground state.", "The magnetic order is undecided, since the lowest states are too close to rank with confidence."]}, "run_times": {"this_property": ["Our DFT code, r²SCAN+rVV10 single point with density of states, 2 runs (11 atoms, 800-point k-mesh for the density of states, spin-polarised): 6.8 min (180 k-points) and 11 min (567 k-points) on 16 vCPUs (Intel Xeon)."]}}